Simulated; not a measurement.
{"formula": "SrSnBi2", "space_group": "P4/mmm", "property": "band gap", "method": {"name": "HSE06, without phonons or spin–orbit coupling", "program": "dft", "known_error": "In our tests HSE06 closed several narrow gaps, of up to 0.3 eV, and an optical one of 0.75 eV. A zero can also be false where the real crystal has a lower symmetry."}, "values": {"band_gap_eV": 0.0, "band_gap_with_spin_orbit_eV": null}, "structure": {"cell": {"a": 5.094, "c": 4.713}, "sites": [["Sr", "1a", 0, 0, 0], ["Sn", "1c", 0.5, 0.5, 0], ["Bi", "2e", 0, 0.5, 0.5]], "relaxed_in": "r²SCAN+rVV10", "starting_structure": "a calculated one from the Alexandria database"}, "ground_state": {"method": "r²SCAN+rVV10", "program": "dft", "energy_above_hull_meV_per_atom": 80, "band_gap_eV": 0.0, "band_gap_with_spin_orbit_eV": 0.0, "magnetic_order": "none"}, "notes_on_the_results": {"notes": ["HSE06 with spin–orbit coupling wasn't run, since so plain a metal would have no gap with it either."]}, "run_times": {"this_property": ["HSE06 single point with band energies (4 atoms, 128 k-points, bands at 4 k-points): 7 s on 16 vCPUs (AMD EPYC)."]}}